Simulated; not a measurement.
{"formula": "Al7BN8", "space_group": "Cm", "property": "a dopant's or impurity's charge states, levels and formation energy", "of": {"defect": "Si on B's site"}, "series": ["Guests on B's site in Al7BN8 (Cm)", "Si on B's site in different crystals"], "results": {"r²SCAN": {"method": {"name": "r²SCAN supercell at one k-point, searched from several starting structures in PBEsol, corrected for its size, and set against HSE06's band edges, with the energies of the states that are stable or nearly so from a larger supercell of 240 atoms", "program": "VASP 6.6.1 for the supercells and the alignment of the band edges, and our DFT code for the host's permittivities, gap in HSE06 and competing phases, with our own scripts for the search, the relaxations and the size correction", "known_error": "As it's run here, 16 levels of single donors were 0.12 eV from measured ones on average, or 39% of their mean depth. It gave no value for 4 more, which may be the harder ones. The tests of the method as it's run here weren't blind: the calculation, and our rules for which values count, were refined after results on those cases had been seen, though nothing was fitted to them. With earlier builds and no larger supercell, a blind test missed our pass mark on 20 donors, whose depths were 0.15 eV from measured ones on average (75% of the mean depth). Formation energies were checked only for 8 interstitial 3d metals in Si, and were 0.43 eV (16%) from measured ones on average, and mostly too low.", "formation_energies": "They are VASP's, all lowered by 0.03 eV, which is our DFT code's difference from it on single points at a charge of +1, each with its own elements. That is because VASP's PAW files here are lighter."}, "values": {"host_band_gap_in_HSE06_eV": 5.08, "stable_charges": null, "transition_levels": [{"charges": "+1/0", "above_valence_band_eV": null, "below_conduction_band_eV": null}], "formation_energy_with_fermi_level_at_valence_band_top_eV": {"+1": -5.04, "0": null}, "formation_energy_with_fermi_level_in_mid_gap_eV": -2.5, "growth_for_these_energies": {"favours_the_defect": "most", "chemical_potentials_from_elements_at_0_K_eV": {"Si": 0.0, "B": -0.51}, "in_equilibrium_with": ["the phases into which the crystal would decompose, in its place", "elemental Si", "solid Si₃N₄ from the Materials Project", "solid BN from the Materials Project"]}}, "bader_charges": {"method": "Bader's partition of r²SCAN's density in our DFT code, on VASP's structures and spins, in units of e. They are usually much smaller than formal charges.", "doubt": "For this defect, or for many in silicon, our DFT code warned of the partition, or left some electrons in basins without a nucleus. So all these charges may be far off.", "by_the_cell's_charge": {"+1": {"guest": 3.15, "atom_that_it_replaces": 2.16, "nearest_neighbours": [{"element": "N", "count": 4, "mean_charge": -2.48, "in_the_perfect_crystal": -2.41}]}, "−1": {"guest": 3.15, "atom_that_it_replaces": 2.16, "nearest_neighbours": [{"element": "N", "count": 4, "mean_charge": -2.49, "in_the_perfect_crystal": -2.41}]}}}, "second_code": {"method": "Our DFT code repeated the stable states in r²SCAN as single points on VASP's structures and spins, with its own PAW files and its own energies of the elements. It then searched each for a lower electronic state, with the spin free and the atoms held. The structures, the band edges, any change in a larger supercell and any hydrogen-like estimate are taken from the first calculation, so those aren't checked.", "formation_energy_from_the_elements_in_mid_gap": {"VASP_eV": -1.95, "dft_eV": -1.98, "difference_as_percent": -1.6}, "search_by_charge": {"+1": "It found no state more than 0.05 eV lower.", "−1": "It found no state more than 0.05 eV lower."}}}, "HSE06": {"method": {"name": "HSE06 supercell at one k-point, with the atoms relaxed from where r²SCAN left them after a search in PBEsol, and corrected for its size, with r²SCAN's changes of energy in a larger supercell of 240 atoms", "program": "Our DFT code, after the semilocal runs in VASP 6.6.1, with our own scripts for the search, the relaxations and the size correction", "known_error": "As it's run here, 19 levels of single donors were 0.10 eV from measured ones on average, or 32% of their mean depth. It gave no value for 1 more, which may be the harder ones. The tests of the method as it's run here weren't blind: the calculation, and our rules for which values count, were refined after results on those cases had been seen, though nothing was fitted to them. With an earlier build of VASP, no larger supercell and the atoms held, a blind test missed our pass mark on 20 donors, whose depths were 0.13 eV from measured ones on average (59% of the mean depth)."}, "values": {"host_band_gap_eV": 5.04, "stable_charges": null, "transition_levels": [{"charges": "+1/-1", "above_valence_band_eV": null, "below_conduction_band_eV": null}]}}, "DD-RSH-CAM": {"method": {"name": "DD-RSH-CAM supercell at one k-point, with the atoms relaxed from where r²SCAN left them after a search in PBEsol, and corrected for its size, with r²SCAN's changes of energy in a larger supercell of 240 atoms", "program": "Our DFT code, after the semilocal runs in VASP 6.6.1, with our own scripts for the search, the relaxations and the size correction", "known_error": "As it's run here, 20 levels of single donors were 0.15 eV from measured ones on average, or 50% of their mean depth, and mostly too deep. The tests of the method as it's run here weren't blind: the calculation, and our rules for which values count, were refined after results on those cases had been seen, though nothing was fitted to them. With an earlier build of VASP, no larger supercell and the atoms held, a blind test missed our pass mark on 17 donors, whose depths were 0.19 eV from measured ones on average (79% of the mean depth)."}, "values": {"host_band_gap_eV": 5.89, "stable_charges": null, "transition_levels": [{"charges": "+1/-1", "above_valence_band_eV": null, "below_conduction_band_eV": null}]}}}, "agreement": "No functional gave this defect settled charges or levels, so there are none to compare.", "formation_energy_from_the_elements_in_mid_gap": {"about": "The guest comes from its element at 0 K, and any atom that it replaces returns to its own, so no compound limits their chemical potentials. The Fermi level is in the middle of HSE06's gap, and each method has its own lowest charge there. The elements have r²SCAN's structures and magnetic orders in each method, but for weak moments and moves worth under 0.05 eV, and any change that r²SCAN found in a larger supercell is added in each. Unless it's noted otherwise, the r²SCAN and rev-vdW-DF2 values are VASP's, shifted by our DFT code's difference from it on single points in r²SCAN. The HSE06 value comes from the same code and supercells as its levels, with no dispersion forces. The rev-vdW-DF2 value comes from single points in VASP on r²SCAN's structures and spins, at each charge within 0.5 eV of the lowest in r²SCAN. HSE06's and rev-vdW-DF2's formation energies haven't been checked against measurements.", "r²SCAN": {"program": "VASP, shifted towards our DFT code", "charge": 1, "energy_eV": -1.98}, "HSE06": {"program": "our DFT code", "charge": 1, "energy_eV": -1.94, "by_charge_with_fermi_level_at_valence_band_top_eV": {"+1": -4.46}}, "rev-vdW-DF2": {"program": "VASP, shifted towards our DFT code", "charge": 1, "energy_eV": -1.59}, "agreement": {"on_the_sign": "they agree", "spread_eV": 0.39, "spread_as_percent_of_the_mean_size": 21}}, "explaining_quantities": {"about": "These are for the first supercell, and the charges that came out stable, except those whose energy is only an estimate. Each functional relaxes from the last one's structure, and stops once it's predicted to gain under 8 meV more (16 in r²SCAN, after its first step), so distances may be a few hundredths of an Å off its own minimum, or still the last one's. One k-point can split bonds that should be equal, by as much as 6% for a soft centre in a narrow gap, and so a splitting of that size doesn't show a real distortion. A guest's move off its site may be false too. Orbitals are Kohn–Sham ones at the supercell's one k-point, which misses the band edges, and count from that functional's own valence-band top with no correction for the cell's charge, so they aren't transition levels. The nearest atoms needn't all be bonded.", "host_band_edges_on_r²SCAN's_structure_with_the_mean_potentials_aligned": {"r²SCAN": {"valence_band_top_eV": 0.0, "conduction_band_bottom_eV": 4.35}, "HSE06": {"valence_band_top_eV": -0.65, "conduction_band_bottom_eV": 4.43}}, "host_static_permittivity_in_r²SCAN_principal_values": [8.9, 9.5, 9.6], "r²SCAN": {"moments_and_shares": "within VASP's atomic spheres", "nearest_atoms_of_the_replaced_atom_Å": {"N": [1.63, 1.68, 1.71, 1.71]}, "by_charge": {"+1": {"is_settled": false, "nearest_atoms_Å": {"N": [1.77, 1.78, 1.79, 1.79]}, "guest_off_its_site_Å": 0.04, "largest_move_of_a_host_atom_Å": 0.1, "the_cell's_moment_μB": 0, "highest_filled_orbital": {"eV": -0.21, "percent_on_the_guest": 0}, "lowest_empty_orbital": {"eV": 4.89, "percent_on_the_guest": 4}}, "-1": {"is_settled": false, "nearest_atoms_Å": {"N": [1.75, 1.78, 1.78, 1.79]}, "guest_off_its_site_Å": 0.07, "largest_move_of_a_host_atom_Å": 0.25, "the_cell's_moment_μB": 0, "highest_filled_orbital": {"eV": 2.9, "percent_on_the_guest": 1}, "lowest_empty_orbital": {"eV": 4.96, "percent_on_the_guest": 6}}}}, "HSE06": {"moments_and_shares": "Hirshfeld's and Voronoi's, in our DFT code", "nearest_atoms_of_the_replaced_atom_Å": {"N": [1.63, 1.68, 1.71, 1.71]}, "by_charge": {"+1": {"is_settled": false, "nearest_atoms_Å": {"N": [1.78, 1.78, 1.79, 1.79]}, "guest_off_its_site_Å": 0.04, "largest_move_of_a_host_atom_Å": 0.11, "the_cell's_moment_μB": 0, "highest_filled_orbital": {"eV": -0.23, "percent_on_the_guest": 0}, "lowest_empty_orbital": {"eV": 5.6, "percent_on_the_guest": 2}}, "-1": {"is_settled": false, "nearest_atoms_Å": {"N": [1.76, 1.78, 1.78, 1.79]}, "guest_off_its_site_Å": 0.07, "largest_move_of_a_host_atom_Å": 0.26, "the_cell's_moment_μB": 0, "highest_filled_orbital": {"eV": 3.11, "percent_on_the_guest": 0}, "lowest_empty_orbital": {"eV": 5.69, "percent_on_the_guest": 3}}}}, "DD-RSH-CAM": {"moments_and_shares": "Hirshfeld's and Voronoi's, in our DFT code", "nearest_atoms_of_the_replaced_atom_Å": {"N": [1.63, 1.68, 1.71, 1.71]}, "by_charge": {"+1": {"is_settled": false, "nearest_atoms_Å": {"N": [1.77, 1.78, 1.79, 1.79]}, "guest_off_its_site_Å": 0.04, "largest_move_of_a_host_atom_Å": 0.1, "the_cell's_moment_μB": 0, "highest_filled_orbital": {"eV": -0.24, "percent_on_the_guest": 0}, "lowest_empty_orbital": {"eV": 6.5, "percent_on_the_guest": 2}}, "-1": {"is_settled": false, "nearest_atoms_Å": {"N": [1.75, 1.78, 1.78, 1.79]}, "guest_off_its_site_Å": 0.07, "largest_move_of_a_host_atom_Å": 0.26, "the_cell's_moment_μB": 0, "highest_filled_orbital": {"eV": 3.38, "percent_on_the_guest": 0}, "lowest_empty_orbital": {"eV": 6.61, "percent_on_the_guest": 3}}}}}, "structure": {"host": {"relaxed_in": "r²SCAN", "relaxed_by": "our DFT code", "cell": {"a": 9.766, "b": 6.092, "c": 7.183, "beta": 132.7}, "sites": [["Al", "2a", 0, 0, 0], ["Al", "2a", 0.0951, 0, 0.6771], ["Al", "2a", 0.5158, 0, 0.004], ["Al", "4b", 0.2637, 0.2519, 0.5113], ["Al", "4b", 0.3422, 0.2447, 0.1726], ["B", "2a", 0.5887, 0, 0.6741], ["N", "2a", 0.3234, 0, 0.0039], ["N", "2a", 0.4203, 0, 0.671], ["N", "2a", 0.7938, 0, 0.9766], ["N", "2a", 0.9055, 0, 0.6749], ["N", "4b", 0.0727, 0.2707, 0.5221], ["N", "4b", 0.1504, 0.2458, 0.1743]], "starting_structure": "an ordered model of a disordered alloy, made by putting other elements into a structure from the Materials Project or the Crystallography Open Database and relaxing it with the learned potential PET-OMat"}, "defect_in_r²SCAN": {"supercell_vectors_Å": [[9.766, 0.0, 0.005], [4.883, -9.137, 0.003], [-0.018, 0.0, -10.558]], "the_16_nearest_atoms_from_the_guest_by_charge_Å": {"+1, not settled": [["N", -1.77, 0.0, -0.01], ["N", 0.52, 0.0, 1.7], ["N", 0.58, -1.47, -0.83], ["N", 0.58, 1.47, -0.83], ["Al", -2.42, 0.0, 1.78], ["N", 3.01, 0.0, 0.02], ["Al", 2.44, 0.0, 1.77], ["Al", -2.48, -1.56, -0.87], ["Al", -2.48, 1.56, -0.87], ["Al", 2.51, -1.54, -0.86], ["Al", 2.51, 1.54, -0.86], ["Al", -0.01, -1.52, -2.68], ["Al", -0.01, 1.52, -2.69], ["Al", 0.0, -3.1, 0.03], ["Al", 0.0, 3.1, 0.03], ["Al", 0.0, -1.58, 2.69]], "-1, not settled": [["N", -1.75, 0.0, 0.02], ["N", 0.58, -1.46, -0.83], ["N", 0.58, 1.46, -0.83], ["N", 0.53, 0.0, 1.71], ["Al", 2.45, 0.0, 1.74], ["Al", -2.45, 0.0, 1.77], ["N", 3.03, 0.0, 0.0], ["Al", -0.05, -3.05, 0.03], ["Al", -0.05, 3.05, 0.03], ["Al", -0.01, -1.52, -2.68], ["Al", -0.01, 1.52, -2.68], ["Al", 2.54, -1.56, -0.86], ["Al", 2.54, 1.56, -0.86], ["Al", -0.03, -1.57, 2.69], ["Al", -0.03, 1.57, 2.69], ["Al", -2.6, 1.48, -0.9]]}}}, "notes": {"on all the methods": ["Charges from +1 to −1 were calculated, in a supercell of 96 atoms whose images lie 9.8 Å apart. There, at one mean-value k-point, away from Γ, VASP relaxed 41 defect structures with PBEsol, and then, with r²SCAN, the best at each charge that the defect held. A relaxation stops, often at its first step in the second functional, once it is predicted to gain under 4 meV more in the first or 8 meV in the second (16 after its first step), and that gain is counted. One that runs out of steps may have up to 50 meV left. The size correction (after Kumagai and Oba) uses a static permittivity of 8.9 to 9.6 by axis. Of the structures in PBEsol, 28 began from random distortions, at charges of +1, 0 and −1. Where PBEsol left other forms near the best there, the lowest few were relaxed in r²SCAN too. That stage found no clearly lower state that is counted.", "Only the nearest neighbours are listed, so longer bonds may be left out.", "Every value leaves out spin–orbit coupling, which in r²SCAN hardly changes the host's gap.", "The host was relaxed with its symmetry kept. On a coarser k-mesh that both codes took, VASP's gap with the supercell's PAW files differs from our DFT code's in HSE06 by −0.005 eV (−0.1%), and in DD-RSH-CAM by −0.019 eV (−0.3%).", "DD-RSH-CAM's share of exact exchange comes from the electronic permittivity in r²SCAN, and wasn't made self-consistent. Fitted to the screening in the random-phase approximation on r²SCAN's bands, its inverse range is 1.45 Å⁻¹.", "The search can still miss a lower structure. In 91 settled defects of a random sample, twelve further random starting structures at each charge that they held lowered the least energy at some Fermi level by over 0.1 eV in 11, in r²SCAN's first supercell. The median of those falls was 0.4 eV (17% of the gap), and the largest 1.9 eV. Counting unstable charges too, 27 of 424 states fell by over 0.1 eV. This record's values include no such further random structures.", "To scale any error here, 0.1 eV is 2% of this crystal's gap in HSE06. The tests and other runs of ours that the methods' notes cite mostly used earlier builds of the programs."], "on r²SCAN": ["Aligned by the mean electrostatic potential, HSE06's valence-band top lies 0.65 eV below r²SCAN's, and its conduction-band bottom 0.08 eV above r²SCAN's, whose gap is 4.35 eV with the supercell's settings. Unless it is said below, a deep level stays put while those edges move, so its depth changes by that edge's shift.", "With r²SCAN, VASP also relaxed the states that are stable or nearly so in a larger supercell, of 240 atoms whose images lie 14.4 Å apart, and corrected them likewise. That changed their energies by −0.01 eV at +1 and +0.12 eV at −1. The results include those changes, while the structures are the first cell's. Any other charge takes the change of the nearest one that was repeated. Counting from the valence-band top, the first cell alone gave (+1/−1) unsettled at 4.60 eV.", "The level (+1/0) isn't settled: at a charge of 0, the search for a trapped electron found, as its lowest, one that has at most a quarter of its orbital on any one atom, and whose depth this method can't give.", "At a charge of +1, it has 4 N at 1.78 Å, where B had 4 N at 1.63 to 1.71 Å. At a charge of −1, it has 4 N at 1.75 to 1.79 Å, where B had 4 N at 1.63 to 1.71 Å.", "These energies put the crystal 135 meV per atom above its competing phases of other formulas, so it is taken as level with them, which narrows the chemical potentials' range or fixes them.", "These further numbers aren't settled. A state at a charge of 0 isn't counted, since a carrier might trap itself more deeply. If it is counted, then by r²SCAN's own states, at +1, 0 and −1, the metastable (+1/0) lies 0.36 eV below the conduction-band bottom. At a charge of 0 the search for a trapped electron found one that is bound by 0.70 eV, but only 15% of it lies on its leading atom. The distortion that traps the electron costs 1.37 eV, so that its light would peak at 3.01 eV.", "At a charge of −1, but for the move of the conduction-band bottom to HSE06's, electrons are bound hardly more deeply than in the perfect crystal, if at all, and may lie on the host. So that charge isn't counted. Whether a charge more negative than 0 is stable isn't known, since that turns on an energy that this method can't give.", "These numbers aren't settled, and are only for information. The charges that came out stable are +1 and −1. With the Fermi level at the valence-band top, the formation energy came out at −0.02 eV or less at a charge of 0 and 4.30 eV at −1. A bound isn't a run's energy, but that of the next charge with a weakly bound carrier added. Counted from the valence-band top, the runs put the level (+1/−1) at 4.67 eV.", "N₂ is taken as no richer than at 1000 K and 1 bar, and all else is at 0 K. With the Fermi level less than 5.04 eV above the valence-band top its energy is below zero, so it would form until it had pushed the Fermi level back. No growth is in equilibrium with so unstable a crystal. When neutral it costs about nothing, so it mixes freely with the host.", "HSE06 often makes so wide a gap too narrow, by a few tenths of an eV or, in the widest, by over 2 eV, so levels may lie further from one edge or both than is given, and one just inside the true gap may be missed. The edges' error also passes into the formation energies of charged states, and of those with a shallow or localised carrier.", "The chemical potentials rest on energies at 0 K in r²SCAN, by our DFT code, of the elements, the host and any competing phases, each relaxed within its symmetry and searched for lower magnetic states in small cells. Those phases were picked from lists of known and predicted crystals by earlier calculations and learned potentials' estimates, so one may have been missed. Unmeasured cells that seem to be only the host with a little of the guest weren't counted."], "on HSE06": ["Our DFT code then relaxed the perfect cell and three of the defect's structures in HSE06, on the same lattice. The perfect cell's atoms moved by up to 0.01 Å, which gained 0.01 eV, and the defect's structures were given the same moves beforehand. The valence-band top and the gap of 5.04 eV are HSE06's by our DFT code for the crystal's own cell, whose atoms were relaxed likewise, but on a k-mesh and with its symmetry kept. That narrowed the gap by 0.04 eV.", "The study in r²SCAN has these doubts. At a charge of −1, but for the move of the conduction-band bottom to HSE06's, electrons are bound hardly more deeply than in the perfect crystal, if at all, and may lie on the host. So that charge isn't counted. Whether a charge more negative than 0 is stable isn't known, since that turns on an energy that this method can't give. The hybrid started only from its structures, so a level beside a charge of −1 isn't settled here either.", "At each structure's end our DFT code searched for a lower electronic state, with the net spin free. The atoms were held in that search, so it can miss a state that is lower only once they have moved. For the states that count it found none more than 0.03 eV lower.", "With r²SCAN, VASP also relaxed the states that are stable or nearly so in a larger supercell, of 240 atoms whose images lie 14.4 Å apart, and corrected them likewise. That changed their energies by −0.01 eV at +1 and +0.12 eV at −1. HSE06 wasn't run in that cell, and its energies at those charges are given the same changes. Any other charge takes the change of the nearest one that was repeated.", "As the Fermi level rises through the gap, the defect's charge seems to go from +1 to −1. (+1/−1) isn't settled: at a charge of 0, the search for a trapped electron found, as its lowest, one that has at most a quarter of its orbital on any one atom, and whose depth this method can't give. Whatever that state's energy, the charges +1 and −1 cross 4.53 eV above the valence-band top and 0.52 eV below the conduction-band bottom, so the donor level is at least that deep. The charge of −1 may not be stable at all, since the state at a charge of 0 may lie lower.", "Counting from the valence-band top, the study from r²SCAN's energies, in HSE06's gap of 5.08 eV on r²SCAN's structure, has (+1/−1) unsettled at 4.67 eV. Not all of that study's levels are settled.", "At a charge of +1, it has 4 N at 1.79 Å, where B had 4 N at 1.63 to 1.71 Å. At a charge of −1, it has 4 N at 1.76 to 1.79 Å, where B had 4 N at 1.63 to 1.71 Å.", "The defect's own relaxation in HSE06 gained 0.01 eV at +1 and 0.02 eV at −1.", "These further numbers aren't settled. A state at a charge of 0 isn't counted, since a carrier is held only weakly or loosely, and a distortion that wasn't calculated might trap it. If it is counted, then by HSE06's own states, at +1, 0 and −1, the metastable (+1/0) lies 0.40 eV below the conduction-band bottom, and the uncounted state at a charge of 0 misses being stable by 0.12 eV.", "HSE06 often makes so wide a gap too narrow, by a few tenths of an eV or, in the widest, by over 2 eV, so levels may lie further from one edge or both than is given, and one just inside the true gap may be missed."], "on DD-RSH-CAM": ["Our DFT code then relaxed the perfect cell and three of the defect's structures in DD-RSH-CAM, on the same lattice. The perfect cell's atoms hardly moved. The valence-band top and the gap of 5.89 eV are DD-RSH-CAM's by our DFT code for the crystal's own cell, whose atoms were relaxed likewise, but on a k-mesh and with its symmetry kept. That hardly changed the gap. DD-RSH-CAM's share of exact exchange falls from 100% at short range to 23% at long range, which is the inverse of the crystal's electronic permittivity, and is half way between at 0.3 Å.", "The study in r²SCAN has these doubts. At a charge of −1, but for the move of the conduction-band bottom to HSE06's, electrons are bound hardly more deeply than in the perfect crystal, if at all, and may lie on the host. So that charge isn't counted. Whether a charge more negative than 0 is stable isn't known, since that turns on an energy that this method can't give. The hybrid started only from its structures, so a level beside a charge of −1 isn't settled here either.", "At each structure's end our DFT code searched for a lower electronic state, with the net spin free. The atoms were held in that search, so it can miss a state that is lower only once they have moved. For the states that count it found none more than 0.03 eV lower.", "With r²SCAN, VASP also relaxed the states that are stable or nearly so in a larger supercell, of 240 atoms whose images lie 14.4 Å apart, and corrected them likewise. That changed their energies by −0.01 eV at +1 and +0.12 eV at −1. DD-RSH-CAM wasn't run in that cell, and its energies at those charges are given the same changes. Any other charge takes the change of the nearest one that was repeated.", "As the Fermi level rises through the gap, the defect's charge seems to go from +1 to −1. (+1/−1) isn't settled: at a charge of 0, the search for a trapped electron found, as its lowest, one that has at most a quarter of its orbital on any one atom, and whose depth this method can't give. Whatever that state's energy, the charges +1 and −1 cross 5.13 eV above the valence-band top and 0.76 eV below the conduction-band bottom, so the donor level is at least that deep. The charge of −1 may not be stable at all, since the state at a charge of 0 may lie lower.", "Counting from the valence-band top, the study from r²SCAN's energies, in HSE06's gap of 5.1 eV, has (+1/−1) unsettled at 4.67 eV. Not all of that study's levels are settled.", "At a charge of +1, it has 4 N at 1.78 Å, where B had 4 N at 1.63 to 1.71 Å. At a charge of −1, it has 4 N at 1.75 to 1.79 Å, where B had 4 N at 1.63 to 1.71 Å.", "The defect's own relaxation in DD-RSH-CAM gained 0.01 eV at +1 and 0.02 eV at −1.", "These further numbers aren't settled. A state at a charge of 0 isn't counted, since a carrier is held only weakly or loosely, and a distortion that wasn't calculated might trap it. If it is counted, then by DD-RSH-CAM's own states, at +1, 0 and −1, the metastable (+1/0) lies 0.65 eV below the conduction-band bottom, and the uncounted state at a charge of 0 misses being stable by 0.11 eV."]}, "run_times": ["HSE06 single point, with a search for lower states, in our DFT code (96 atoms): 156 s on 8 vCPUs (AMD EPYC).", "HSE06 relaxation, with a search for lower states, in our DFT code, 4 runs (96 atoms): 151 to 2,184 s each on 8 vCPUs (AMD EPYC, Intel Xeon).", "HSE06 band edges of the host in our DFT code (16 atoms): 18 s on 16 vCPUs (AMD EPYC).", "HSE06 relaxation of the host's own cell in our DFT code (16 atoms): 50 s on 8 vCPUs (AMD EPYC).", "HSE06 band edges of the host in our DFT code (16 atoms): 128 s on 8 vCPUs (Intel Xeon).", "DD-RSH-CAM single point, with a search for lower states, in our DFT code (96 atoms): 243 s on 8 vCPUs (AMD EPYC).", "DD-RSH-CAM relaxation, with a search for lower states, in our DFT code, 4 runs (96 atoms): 151 to 2,894 s each on 8 vCPUs (AMD EPYC, Intel Xeon).", "DD-RSH-CAM band edges of the host in our DFT code (16 atoms): 27 s on 16 vCPUs (AMD EPYC).", "DD-RSH-CAM relaxation of the host's own cell in our DFT code (16 atoms): 93 s on 8 vCPUs (AMD EPYC).", "DD-RSH-CAM band edges of the host in our DFT code (16 atoms): 83 s on 8 vCPUs (AMD EPYC).", "HSE06 single point of a reference in our DFT code, 2 runs (2 to 12 atoms): 13 to 19 s each on 8 vCPUs (AMD EPYC).", "r²SCAN single point, with a search for lower states, in our DFT code, 3 runs (96 atoms): 30 to 121 s each on 8 vCPUs (AMD EPYC, Intel Xeon).", "r²SCAN single point of a reference in our DFT code, 2 runs (2 to 12 atoms): 3 s each on 8 vCPUs (AMD EPYC)."]}